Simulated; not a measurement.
{"formula": "YSF", "space_group": "P4/nmm", "property": "spin–orbit splittings at the band edges", "method": {"name": "r²SCAN with spin–orbit coupling", "program": "dft", "known_error": "In our tests on 11 semiconductors with no atom heavier than tellurium, r²SCAN's split-off energies were typically 5% under the measured ones (in Carrier and Wei, arXiv:cond-mat/0403409), while its gaps are usually too narrow, and its spin splittings have had only one test against measurement (Sakano et al., arXiv:1205.3005)."}, "notes": ["The bands, and so the gap, were made self-consistent with spin–orbit coupling, with no atom moved.", "The crystal has an inversion, which with time reversal keeps every level twofold, so no band's spins are split.", "The remaining notes are on the crystal's structure and ground state.", "The gap in r²SCAN is typically 20 to 30% too narrow, by our tests."], "caution": "The crystal's structure or ground state is in some doubt; see the notes after the results.", "structure": {"origin_choice": 2, "cell": {"a": 3.777, "c": 6.82}, "sites": [["Y", "2c", 0.25, 0.25, 0.227], ["S", "2c", 0.25, 0.25, 0.6457], ["F", "2a", 0.75, 0.25, 0]], "relaxed_in": "r²SCAN", "starting_structure": "a calculated one from the Materials Project"}, "values": {"r²SCAN_gap_without_the_coupling_eV": 1.77, "r²SCAN_gap_with_the_coupling_eV": 1.73, "valence_top_at": "Γ", "conduction_bottom_at": "Γ", "valence_split_off_energy_eV": 0.13, "valence_spin_splitting_meV": 0, "valence_spin_splitting_coefficient_α_eV_Å": 0, "conduction_spin_splitting_meV": 0, "conduction_spin_splitting_coefficient_α_eV_Å": 0}, "ground_state": {"method": "r²SCAN", "program": "dft", "energy_above_hull_meV_per_atom": 0, "magnetic_order": "none"}, "notes_on_the_results": {"notes": ["Without the coupling, the valence edge at Γ has three levels within 199 meV. With it, the second pair of levels there lies 70 meV lower than the first, and the third 260 meV lower. That fits one threefold level which the crystal field has split, with a split-off energy of 125 meV, though the levels' orbitals weren't examined.", "Without the coupling, the conduction edge isn't a threefold level that lies clear of the other bands, so it gets no split-off energy.", "The remaining notes are on the crystal's structure and ground state.", "Only estimates put some other structures of this formula higher, so one may still be lower. They rest partly on a stored DFT result in the DFT code's r²SCAN, and partly on a structure that a learned potential relaxed, and DFT didn't."]}, "run_times": {"this_property": ["r²SCAN+SOC single point with band energies (6 atoms, 100 k-points, with a search for the band edges): 8 s on 16 vCPUs (AMD EPYC)."]}}